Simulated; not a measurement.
{"material": "amorphous Ta₅₅Al₂₅La₁₃Si₇ oxide", "nominal_atomic_percent": {"Al": 8.1, "La": 4.21, "O": 67.59, "Si": 2.27, "Ta": 17.83}, "how_its_cells_were_made": "The learned potential PET-MAD-S 1.6 cooled 6 melts of about 100 atoms (starting temperature 4100 to 4400 K) at 90 to 97 K/ps, with its pressure corrected to DFT's, to 45% of their starting temperature, and then to 300 K in a few ps. VASP, in r²SCAN+rVV10 without spin, then relaxed each glass's atoms and volume at 0 K. Springs kept the hot anions from pairing. So fast a quench leaves more disorder than a real glass has, and the composition may really crystallise or unmix.", "cells": 6, "density": {"method": "The volume that VASP's r²SCAN+rVV10 gave after the learned potential's quench.", "known_error": "It was 4% from the measured density (root mean square) in 45 oxide glasses and dense films.", "g_per_cm3": 6.42}, "thermal_conductivity": {"method": "Calculated by the harmonic theory of Allen and Feldman, in r²SCAN+rVV10 without spin, by our plane-wave PAW DFT code. That relaxed each cell's atoms again at its volume, to 0.003 eV/Å, and found its force constants by perturbation theory, at 500 eV and Γ. They were interpolated to 4×4×4 wavevectors, with the long-ranged forces of the Born charges. A mode's diffusivity sums its couplings to the others by the heat flux, and we gave that sum's delta function a Gaussian's standard deviation of 1.1 to 1.2 meV, which is four spacings of the lower half of the modes. The modes have Bose–Einstein statistics, and the structure is frozen at every temperature. Anharmonicity, the long free paths of sound waves, any electrons' heat and a film's interfaces are left out.", "known_error": "It usually reads low, and it failed its check on films. For about 55 bulk oxide glasses at room temperature, it gave a median 0.8 of the measured value, and 0.65 to 1.1 for eight in ten. About a quarter of those were measured as diffusivities, which we multiplied by our own heat capacities. For 19 oxide and nitride films the median was 0.8 too, but that range was 0.5 to 1.6, and it predicted the changes between one laboratory's films no better than assuming none. In–Zn and In–Ga–Zn oxides read 0.45 to 0.75, and no oxide of Hf or Zr could be checked. Other temperatures are nearly unchecked, and the cold values can be much lower still, as Si₃N₄'s was at 100 K.", "numerical_tests": "In tests on three to fourteen oxide cells each, other k-points, a higher cutoff or HSE06 moved the value at 300 K by under 2%. Twice the atoms moved Al₂O₃'s by 2%, and SiO₂'s by −1 ± 8%. VASP's force constants, with our own sum, agreed within 3% in two cells.", "cautions": ["Some of these results are doubtful; see the notes after them."], "at_300_k_w_per_m_k": 0.7, "its_standard_error_over_the_cells": 0.03, "by_cell_at_300_k_w_per_m_k": {"1": 0.605, "2": 0.639, "3": 0.724, "4": 0.701, "5": 0.791, "6": 0.742}, "thermal_diffusivity_at_300_k_mm2_per_s": 0.315, "by_temperature_w_per_m_k": {"100 K": 0.357, "150 K": 0.486, "200 K": 0.579, "250 K": 0.649, "300 K": 0.7, "400 K": 0.769, "500 K": 0.809, "600 K": 0.834}, "notes_on_the_results": {"cautions": ["In cells 1 and 3, some interpolated modes away from Γ are imaginary, and are left out."]}}, "minimum_thermal_conductivity": {"method": "Cahill and Pohl's formula, for comparison, with the speeds of sound from Voigt's averages of VASP's r²SCAN+rVV10 elastic constants. For those a learned potential proposed how the ions follow a strain.", "known_error": "For about 75 oxides and nitrides, the value at 300 K was a median 1.0 times the measured one, and 0.7 to 1.6 for eight in ten. Such cells' Young's moduli average about a fifth under the measured ones, so the speeds are probably a tenth low.", "longitudinal_and_transverse_speeds_km_per_s": [4.41, 2.42], "at_300_k_w_per_m_k": 0.84, "at_high_temperature_w_per_m_k": 0.91}, "thermodynamics": {"method": "Our harmonic sums over the same r²SCAN+rVV10 modes of our DFT code, at constant volume.", "known_error": "They weren't checked against measurements. They leave out anharmonicity, expansion, the glass transition and the configurational entropy.", "heat_capacity_j_per_g_k": {"100 K": 0.144, "150 K": 0.214, "200 K": 0.269, "250 K": 0.312, "300 K": 0.345, "400 K": 0.39, "500 K": 0.417, "600 K": 0.434}, "vibrational_entropy_at_300_k_j_per_k_and_mole_of_atoms": 19.1, "zero_point_energy_mev_per_atom": 76.1}, "vibrations": {"method": "Our sums over the same harmonic r²SCAN+rVV10 modes and Allen–Feldman diffusivities of our DFT code, with the cells pooled. A participation ratio is 1 where all atoms share a mode's energy equally.", "known_error": "They weren't checked against measurements. In four cells of various glasses, VASP's wavenumbers agreed within about 5 cm⁻¹ (root mean square). So small a cell describes the lowest band poorly, and overstates a localised mode's participation ratio.", "columns": ["per cent of the modes", "their mean diffusivity in mm²/s", "per cent of the conductivity at 300 K", "their mean participation ratio at Γ", "per cent of the infrared intensity at Γ, by the Born charges of every cell"], "by_wavenumber_per_cm": {"0 to 100": [9.9, 0.532, 23.1, 0.22, 0.9], "100 to 200": [16.7, 0.336, 23.8, 0.32, 4.4], "200 to 300": [15.5, 0.304, 18.5, 0.4, 11.1], "300 to 400": [13.9, 0.289, 14.2, 0.37, 12.7], "400 to 500": [10.8, 0.221, 7.4, 0.29, 11.7], "500 to 600": [8.7, 0.194, 4.3, 0.21, 14.5], "600 to 700": [8.0, 0.225, 3.8, 0.2, 16.3], "700 to 800": [5.5, 0.276, 2.5, 0.2, 12.1], "800 to 900": [5.0, 0.233, 1.5, 0.17, 7.9], "900 to 1000": [4.4, 0.186, 0.8, 0.12, 5.6], "1000 to 1100": [1.5, 0.07, 0.1, 0.05, 2.0], "1100 to 1200": [0.3, 0.048, 0.0, 0.02, 0.8]}}, "dielectric_response": {"method": "Perturbation theory in r²SCAN+rVV10 by our DFT code, on a shifted 2×2×2 mesh, with the ions' part from the harmonic modes at Γ. One soft mode can dominate that part in a cell, so these are medians over every cell.", "known_error": "These weren't themselves checked against measurements. In 356 oxide cells both constants were a median 2% above those of a method in VASP, whose static constant erred by about 25% against measured oxides. That one was 1.6 to 1.8 times too high for five of nine films with much La or Zr, and only 0.4 to 0.6 of the four highest measured constants, those of Nb₂O₅, SrTa₂O₆, LaLuO₃ and a bismuth borate.", "electronic_dielectric_constant": 3.83, "static_dielectric_constant": 15.7, "mean_born_charges_e": {"Al": 3.13, "La": 4.36, "O": -2.25, "Si": 3.64, "Ta": 5.66}}, "run_times": ["r²SCAN+rVV10 relaxation, perturbation theory with a field and Allen–Feldman sums in our DFT code, 6 runs (98 to 102 atoms): 451 to 656 s each on 16 vCPUs (AMD EPYC)."]}